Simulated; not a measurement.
{"formula": "Cs2Mg(SeO3)2", "space_group": "R-3m", "property": "orbital make-up of the electronic states", "method": {"name": "r²SCAN, with Löwdin's projections of the states", "program": "our DFT code", "known_error": "In our tests on 61 crystals, our DFT code and VASP agreed within 0.05 eV on a centre and 1 point on a share nine times in ten, but another choice of orbitals often changes a share by 10 to 60% of itself, and typically moves a centre by 0.1 eV, or by 0.3 for an early metal's d and 0.7 for a metal's p."}, "notes": ["Our DFT code projects the states on free atoms' orbitals, made orthogonal by Löwdin's method, and our own script averages over energy, so counts and shares are approximate.", "A shell's centre is the mean energy of the middle 80% of its filled states, over all its element's atoms, and its marks are the means around their 10% and 90% points. Its count includes its share of the bonds, so a formally empty shell has one too.", "What a shell has below the lowest energy that is counted, as in the 2s bands of N, O and F, is left out, so its count can be short.", "Energies are from the valence-band top, and states are counted down to −12 eV, or −17 for Cs 5p. A shell may have gaps between its marks, so its centre is a mean and needn't be a level. Weight in a distant band can pull a mark far out, and the centre too.", "The shares of the highest filled and the lowest empty state are means over any states that are degenerate with them. Those within 0.3 eV can differ, since a flatter band nearby can outweigh that state.", "The rest of the states lies in shells that aren't named, such as most elements' outer s, or in no orbital, as between the atoms. Most metals' empty p shells aren't projected on, so their neighbours' counts and shares take in part of that weight.", "The empty d shell of Cs isn't projected on, so the other atoms' shares take in part of that weight.", "These states are calculated without spin–orbit coupling, which would split Cs 5p and Se 4p.", "The remaining notes are on the crystal's structure and ground state.", "The gap in r²SCAN is typically 20 to 30% too narrow, by our tests."], "structure": {"cell": {"a": 5.641, "c": 21.079}, "sites": [["Cs", "6c", 0, 0, 0.2006], ["Mg", "3a", 0, 0, 0], ["Se", "6c", 0, 0, 0.363], ["O", "18h", 0.1587, 0.8413, 0.6033]], "relaxed_in": "r²SCAN", "starting_structure": "a calculated one, made by putting other elements into a structure from the Materials Project or the Crystallography Open Database and relaxing it with the learned potential PET-OMat"}, "values": {"filled_shells": {"Cs 5p": {"electrons_per_atom": 5.9, "centre_eV": -6.68, "lower_mark_eV": -7.4, "upper_mark_eV": -5.5}, "Se 4p": {"electrons_per_atom": 2.2, "centre_eV": -4.42, "lower_mark_eV": -6.3, "upper_mark_eV": -0.7}, "O 2p": {"electrons_per_atom": 5.0, "centre_eV": -2.16, "lower_mark_eV": -5.5, "upper_mark_eV": -0.4}}, "shares_within_0.3_eV_of_the_valence_band_top_percent": {"O 2p": 71, "Se 4p": 13, "the rest": 16}, "shares_within_0.3_eV_of_the_conduction_band_bottom_percent": {"Se 4p": 45, "O 2p": 27, "the rest": 28}, "shares_of_the_highest_filled_state_percent": {"O 2p": 70, "Se 4p": 14, "the rest": 16}, "shares_of_the_lowest_empty_state_percent": {"Se 4p": 44, "O 2p": 29, "the rest": 26}}, "ground_state": {"method": "r²SCAN", "program": "our DFT code", "energy_above_hull_meV_per_atom": 0, "magnetic_order": "none"}, "notes_on_the_results": {"notes": ["The highest energy at which Cs 5p holds most of the states is −5.84 eV, and the next band begins 0.30 eV above that."]}, "run_times": {"this_property": ["Our DFT code, r²SCAN single point with density of states (11 atoms, 6×6×6 k-mesh, 12×12×12 k-mesh for the density of states): 13 s on 16 vCPUs (AMD EPYC)."]}}